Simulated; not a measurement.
{"material": "amorphous SiO₂/largely crystalline HfO₂ with an oxide layer of 50% Be and 50% V", "family": "dipole layers between amorphous silica and largely crystalline hafnia", "design": {"dopant": "V", "codopant": "Be", "share": 50}, "added_cations_1e14_per_cm2": {"Be": 3.63, "V": 3.63}, "method": "Learned potentials made this structure. NEP89 quenched the two films, and PET-MAD relaxed them, and then, with every mass set to 25 u, melted the middle of the stack at 5000 K, held it at 3200 K for 4.5 ps, cooled it to 1400 K in 9 ps and then to 100 K, and relaxed it. r²SCAN at 500 eV (PAW, Γ point, dipole correction) then relaxed it for up to 12 steps, towards 0.12 eV/Å. Atoms tagged 0 stayed where the potentials put them, and those tagged 2 moved as one body. The undoped stacks' and crystalline oxides' values were calculated beforehand in the DFT code, with the same PAW files. A threshold shift is the vacuum step of a blank, which is the same stack with a layer of HfO₂, less this stack's.", "check_against_measurements": "This method missed its check: for six elements, differences between mean shifts were 0.32 V off, where 0.25 was allowed and predicting no change gives 0.44. That supports a large change's direction, and not its size. The other quantities are unchecked. No measured shift was compared for Be. No measured shift was compared for V.", "limits": "There is no silicon channel, gate metal or fixed charge, and the layer was put at the interface by hand. The potentials have no explicit long-range electrostatics. PET-MAD's energies favour large dipoles more than r²SCAN's do, so it probably exaggerates differences between layers. The slab's free faces can set its gap. The melt's height is fixed by an assumed volume for each oxide, which the added thickness mostly repeats.", "note": "This is one small glass. Its step scatters from glass to glass by 0.6 to 1.2 V, depending on the layer, so only the mean of many is a prediction. A state's shares are as the DFT code divides it among the atoms, and another division would give other shares.", "zero_of_the_shifts": "The blank only adds HfO₂ to HfO₂, which should shift nothing, yet its vacuum step lies 0.26 ± 0.05 V from that of the stack with no layer, for an unknown cause. So the zero of these shifts is unsure by about that much, and those from the blank were mostly more negative than the measured ones.", "threshold_shift_of_all_cells_V": {"mean": 0.004, "standard_error": 0.084, "cells": 123, "mean_from_the_stack_with_no_layer": 0.261}, "r2SCAN": {"vacuum_step_hafnia_less_silica_eV": -3.5, "slab_gap_eV": 0.267, "highest_filled_state_shares": {"Si": 0.03, "O": 0.94, "Hf": 0.0, "V": 0.0, "Be": 0.03}, "lowest_empty_state_shares": {"Si": 0.0, "O": 0.23, "Hf": 0.03, "V": 0.74, "Be": 0.0}, "threshold_shift_V": 1.884, "largest_force_left_eV_per_angstrom": 0.204, "dopants": {"Be": {"effective_coordination_number": 3.04, "oxygen_bond_angstrom": 1.555, "share_of_its_oxygens_on_Si": 0.33, "share_of_its_oxygens_on_Hf": 0.42}, "V": {"effective_coordination_number": 3.8, "oxygen_bond_angstrom": 1.719, "share_of_its_oxygens_on_Si": 0.06, "share_of_its_oxygens_on_Hf": 0.62}}, "Si_O_Si_bridges": 45, "oxygens_on_one_Si": 6, "O_O_bonds": 0}, "structure_from_the_learned_potentials": {"cell_angstrom": [10.5, 10.5, 29.0], "elements": "Si O Si O O O O O O Si O O O O Si Si O Si O Si O O O O Si O Si Si O O Si O O Si Si Si O O O Si O Si O O O Si Si Si Si O O O O O O O O O O O Si Si O O Si O O Si O O O O Hf O O O O O O O O O O O Hf Hf Hf O Hf O O O O O Hf Hf O O Hf O Hf O O O Hf O O O O Hf Hf O O Hf O O O O Hf Hf O O Hf Hf O O Hf O O Hf O O O Hf Hf O O O Hf O Hf O Hf O O V Be Be V V Be O Be O O V O O O O O O O O O O", "tags": "1110101011001010111000011000011000001001101011011110011011100010000111001111212221121112122211122121222212112221222121112112111221111221122122221111111111111111111111", "positions_angstrom": [[5.344, 9.546, 11.332], [0.071, 0.768, 10.422], [2.619, 8.97, 12.55], [9.895, 1.526, 6.257], [4.237, 2.03, 12.738], [2.95, 8.216, 5.535], [4.199, 9.08, 12.356], [3.954, 6.67, 8.96], [8.867, 3.534, 11.843], [9.271, 2.297, 12.792], [7.539, 0.433, 5.488], [5.524, 9.154, 5.46], [2.086, 7.914, 11.458], [8.316, 4.594, 7.9], [8.135, 10.039, 11.696], [4.426, 3.384, 8.783], [2.706, 2.427, 15.159], [7.004, 5.222, 8.738], [1.924, 2.176, 10.668], [0.412, 2.685, 6.8], [1.203, 8.597, 7.446], [1.874, 0.763, 8.424], [1.94, 2.366, 6.384], [7.366, 5.048, 10.297], [9.48, 7.538, 12.863], [10.326, 4.081, 6.235], [7.068, 9.426, 5.93], [8.041, 10.284, 8.53], [0.317, 2.795, 8.429], [6.438, 6.755, 8.368], [1.123, 1.147, 11.678], [9.375, 7.399, 7.48], [2.1, 6.208, 7.029], [9.219, 7.242, 5.863], [4.06, 9.236, 6.19], [2.875, 1.327, 7.234], [0.37, 1.977, 12.816], [3.12, 4.274, 8.454], [8.546, 5.795, 5.538], [7.328, 4.045, 11.595], [6.682, 9.559, 12.23], [1.636, 7.568, 6.256], [9.25, 8.951, 12.036], [5.764, 4.244, 8.43], [6.569, 2.607, 11.363], [5.06, 2.048, 11.334], [8.265, 1.59, 6.366], [5.114, 7.751, 8.719], [0.902, 7.096, 10.707], [4.351, 3.071, 10.331], [7.823, 10.192, 10.091], [0.289, 7.352, 5.33], [3.415, 0.221, 6.191], [10.4, 6.59, 11.854], [5.459, 8.534, 10.076], [9.588, 9.929, 8.194], [6.593, 4.726, 12.824], [5.025, 0.536, 10.762], [5.887, 3.727, 18.208], [7.849, 1.303, 7.944], [10.303, 8.498, 8.244], [2.657, 5.803, 8.504], [1.545, 5.998, 9.685], [7.112, 9.356, 7.562], [8.732, 4.411, 6.357], [4.313, 8.902, 7.741], [8.168, 8.371, 5.329], [0.986, 1.687, 9.404], [1.915, 10.412, 12.287], [0.046, 8.089, 9.755], [4.19, 2.051, 7.88], [7.878, 3.098, 5.864], [4.392, 10.158, 17.92], [9.219, 8.71, 17.973], [0.688, 5.97, 20.038], [4.12, 8.388, 19.103], [0.701, 4.212, 23.67], [4.035, 3.181, 19.86], [4.203, 4.212, 23.67], [0.702, 9.461, 23.671], [9.454, 1.803, 21.661], [4.294, 0.668, 19.997], [6.104, 6.412, 14.817], [7.703, 9.46, 23.67], [9.469, 2.485, 16.138], [3.95, 4.513, 18.31], [5.952, 7.414, 19.5], [4.204, 9.46, 23.67], [2.46, 7.218, 19.556], [5.954, 9.778, 21.851], [5.951, 1.805, 21.661], [9.454, 9.777, 21.85], [9.228, 0.561, 18.143], [3.897, 7.408, 16.096], [0.655, 4.54, 18.186], [2.452, 8.31, 23.241], [4.2, 7.02, 23.608], [6.153, 6.379, 17.78], [9.454, 3.061, 23.243], [7.681, 3.173, 19.846], [4.203, 5.646, 22.14], [7.705, 4.211, 23.671], [7.705, 7.019, 23.611], [4.204, 1.771, 23.618], [9.612, 7.278, 19.495], [2.453, 4.53, 21.852], [4.324, 5.956, 19.91], [1.367, 8.878, 16.293], [9.454, 4.525, 21.848], [5.953, 3.06, 23.244], [9.454, 8.31, 23.242], [7.62, 1.358, 16.253], [0.703, 7.019, 23.615], [4.204, 0.398, 22.145], [2.447, 7.056, 21.657], [2.342, 5.808, 18.123], [0.704, 1.77, 23.616], [0.59, 1.306, 16.537], [7.741, 4.655, 18.388], [0.629, 10.03, 17.68], [2.455, 1.808, 21.663], [3.973, 9.877, 16.131], [9.457, 1.974, 19.617], [2.453, 3.062, 23.245], [0.628, 0.666, 20.002], [0.899, 8.415, 19.196], [2.383, 1.838, 19.553], [5.954, 4.528, 21.853], [5.954, 7.054, 21.659], [5.811, 2.186, 19.641], [7.628, 6.01, 19.951], [0.726, 3.172, 19.696], [7.612, 0.599, 19.959], [7.704, 0.396, 22.143], [0.703, 5.647, 22.141], [2.452, 0.277, 18.228], [5.545, 2.6, 15.09], [7.703, 1.769, 23.613], [0.705, 0.398, 22.144], [7.595, 3.869, 16.424], [7.705, 5.645, 22.141], [9.456, 7.053, 21.659], [5.953, 8.311, 23.241], [2.454, 9.782, 21.854], [2.467, 3.13, 17.829], [6.44, 2.513, 16.471], [3.072, 8.759, 15.573], [0.976, 8.414, 14.834], [3.948, 3.02, 14.172], [7.946, 9.726, 18.707], [1.693, 2.614, 16.314], [9.497, 5.857, 18.078], [6.97, 5.996, 13.518], [7.849, 8.502, 19.982], [8.507, 0.932, 12.405], [5.158, 6.336, 16.142], [3.668, 4.512, 13.752], [0.559, 3.823, 16.299], [2.377, 8.572, 14.109], [6.395, 9.251, 18.121], [4.431, 4.787, 16.365], [8.112, 6.837, 13.16], [9.35, 3.332, 18.086], [8.989, 2.704, 14.314], [5.523, 1.376, 17.764], [10.267, 7.93, 14.202]]}, "structure_after_r2SCAN": {"cell_angstrom": [10.5, 10.5, 29.0], "elements": "Si O Si O O O O O O Si O O O O Si Si O Si O Si O O O O Si O Si Si O O Si O O Si Si Si O O O Si O Si O O O Si Si Si Si O O O O O O O O O O O Si Si O O Si O O Si O O O O Hf O O O O O O O O O O O Hf Hf Hf O Hf O O O O O Hf Hf O O Hf O Hf O O O Hf O O O O Hf Hf O O Hf O O O O Hf Hf O O Hf Hf O O Hf O O Hf O O O Hf Hf O O O Hf O Hf O Hf O O V Be Be V V Be O Be O O V O O O O O O O O O O", "tags": "1110101011001010111000011000011000001001101011011110011011100010000111001111212221121112122211122121222212112221222121112112111221111221122122221111111111111111111111", "positions_angstrom": [[5.292, 9.526, 11.342], [0.058, 0.765, 10.412], [2.582, 8.959, 12.578], [9.895, 1.526, 6.257], [4.175, 2.073, 12.798], [2.95, 8.216, 5.535], [4.172, 9.017, 12.388], [3.954, 6.67, 8.96], [8.875, 3.412, 11.797], [9.265, 2.213, 12.793], [7.539, 0.433, 5.488], [5.524, 9.154, 5.46], [2.013, 7.83, 11.598], [8.316, 4.594, 7.9], [8.092, 9.986, 11.689], [4.426, 3.384, 8.783], [2.503, 2.522, 15.264], [7.009, 5.209, 8.744], [1.91, 2.178, 10.676], [0.412, 2.685, 6.8], [1.203, 8.597, 7.446], [1.874, 0.763, 8.424], [1.94, 2.366, 6.384], [7.354, 4.976, 10.31], [9.518, 7.494, 12.852], [10.326, 4.081, 6.235], [7.068, 9.426, 5.93], [8.041, 10.284, 8.53], [0.317, 2.795, 8.429], [6.447, 6.754, 8.41], [1.107, 1.131, 11.655], [9.375, 7.399, 7.48], [2.1, 6.208, 7.029], [9.219, 7.242, 5.863], [4.06, 9.236, 6.19], [2.875, 1.327, 7.234], [0.362, 1.91, 12.838], [3.12, 4.274, 8.454], [8.546, 5.795, 5.538], [7.344, 3.968, 11.59], [6.632, 9.543, 12.238], [1.636, 7.568, 6.256], [9.158, 8.846, 11.987], [5.764, 4.244, 8.43], [6.529, 2.547, 11.443], [5.003, 2.048, 11.373], [8.265, 1.59, 6.366], [5.11, 7.749, 8.71], [0.878, 7.06, 10.708], [4.348, 3.07, 10.341], [7.794, 10.203, 10.097], [0.289, 7.352, 5.33], [3.415, 0.221, 6.191], [10.313, 6.506, 11.782], [5.42, 8.543, 10.078], [9.588, 9.929, 8.194], [6.713, 4.668, 12.868], [4.926, 0.525, 10.839], [5.696, 3.791, 18.316], [7.849, 1.303, 7.944], [10.303, 8.498, 8.244], [2.657, 5.803, 8.504], [1.558, 5.986, 9.7], [7.112, 9.356, 7.562], [8.732, 4.411, 6.357], [4.313, 8.902, 7.741], [8.168, 8.371, 5.329], [0.983, 1.687, 9.394], [1.912, 10.389, 12.242], [0.095, 8.111, 9.76], [4.19, 2.051, 7.88], [7.878, 3.098, 5.864], [4.178, 10.246, 18.027], [8.922, 8.761, 18.131], [0.483, 6.085, 20.187], [3.885, 8.463, 19.176], [0.493, 4.337, 23.813], [3.841, 3.286, 19.98], [3.995, 4.337, 23.813], [0.494, 9.586, 23.814], [9.246, 1.928, 21.804], [4.089, 0.767, 20.136], [6.257, 6.18, 14.975], [7.494, 9.585, 23.813], [9.28, 2.722, 16.165], [3.751, 4.622, 18.426], [5.744, 7.498, 19.629], [3.996, 9.586, 23.813], [2.231, 7.332, 19.686], [5.745, 9.903, 21.994], [5.743, 1.93, 21.804], [9.246, 9.902, 21.993], [8.985, 0.603, 18.356], [4.167, 7.603, 15.951], [0.455, 4.65, 18.301], [2.244, 8.435, 23.384], [3.991, 7.145, 23.751], [6.058, 6.459, 17.915], [9.246, 3.186, 23.386], [7.483, 3.269, 19.988], [3.995, 5.77, 22.283], [7.497, 4.336, 23.814], [7.497, 7.144, 23.754], [3.996, 1.896, 23.76], [9.4, 7.376, 19.636], [2.244, 4.655, 21.995], [4.133, 6.063, 20.043], [0.874, 9.071, 16.351], [9.246, 4.65, 21.991], [5.745, 3.185, 23.387], [9.246, 8.435, 23.384], [7.5, 1.48, 16.349], [0.495, 7.144, 23.757], [3.996, 0.524, 22.288], [2.239, 7.181, 21.8], [2.147, 5.928, 18.265], [0.496, 1.895, 23.759], [0.335, 1.515, 16.747], [7.555, 4.734, 18.531], [0.39, 10.178, 17.769], [2.247, 1.933, 21.805], [3.944, 10.043, 16.187], [9.268, 2.076, 19.744], [2.245, 3.187, 23.388], [0.447, 0.792, 20.162], [0.678, 8.517, 19.305], [2.19, 1.946, 19.668], [5.746, 4.653, 21.995], [5.746, 7.179, 21.802], [5.62, 2.274, 19.777], [7.418, 6.102, 20.105], [0.547, 3.285, 19.82], [7.382, 0.703, 20.135], [7.496, 0.52, 22.286], [0.494, 5.772, 22.284], [2.262, 0.39, 18.324], [5.308, 2.642, 15.294], [7.495, 1.894, 23.756], [0.496, 0.523, 22.287], [7.422, 3.967, 16.546], [7.497, 5.77, 22.284], [9.248, 7.178, 21.802], [5.745, 8.436, 23.383], [2.246, 9.907, 21.996], [2.28, 3.248, 17.941], [6.276, 2.563, 16.626], [3.531, 8.904, 15.308], [0.983, 8.555, 14.893], [3.781, 3.009, 14.242], [7.723, 9.79, 18.902], [1.491, 2.748, 16.426], [9.293, 5.952, 18.24], [7.11, 5.882, 13.614], [7.638, 8.605, 20.198], [8.509, 0.832, 12.473], [5.222, 6.353, 16.212], [3.65, 4.528, 13.873], [0.376, 4.015, 16.397], [2.437, 8.74, 14.215], [6.157, 9.304, 18.332], [4.26, 4.965, 16.512], [8.211, 6.807, 13.398], [9.171, 3.431, 18.226], [8.96, 2.676, 14.312], [5.399, 1.417, 17.914], [10.471, 7.951, 14.043]]}, "run_times": ["melt and quench of 2 cells with the learned potential PET-MAD, 64 runs (166 atoms): 1,975 to 5,824 s each on 4 vCPUs (AMD EPYC, Intel Xeon).", "r²SCAN relaxation, 127 runs (166 atoms): 112 to 1,187 s each on 16 vCPUs (AMD EPYC, Intel Xeon).", "HSE06 single point, 4 runs (166 atoms): 580 to 856 s each on 16 vCPUs (AMD EPYC, Intel Xeon)."]}